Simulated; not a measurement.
{"formula": "MgVO3", "space_group": "P-1", "property": "orbital make-up of the electronic states", "method": {"name": "r²SCAN+U (U = 1 eV on V), with Löwdin's projections of the states", "program": "our DFT code", "known_error": "In our tests on eleven compounds of Cr to Ni, VASP's U, which acts on other orbitals than our DFT code's, gave the d states 1 to 9 points more of the valence edge, in one made the lowest empty state another band's, and moved the d states' centre up by up to 0.4 eV and the anion's p down by up to 0.6 in the five where those were compared, while another choice of orbitals often changes a share by 10 to 60% of itself."}, "notes": ["Our DFT code projects the states on free atoms' orbitals, made orthogonal by Löwdin's method, and our own script averages over energy, so counts and shares are approximate.", "A shell's centre is the mean energy of the middle 80% of its filled states, over all its element's atoms, and its marks are the means around their 10% and 90% points. Its count includes its share of the bonds, so a formally empty shell has one too.", "What a shell has below the lowest energy that is counted, as in the 2s bands of N, O and F, is left out, so its count can be short.", "Energies are from the valence-band top, and states are counted down to −12 eV. A shell may have gaps between its marks, so its centre is a mean and needn't be a level. Weight in a distant band can pull a mark far out, and the centre too.", "The U lowers the filled states of the shell that it acts on and raises the empty ones, so these figures depend on its size.", "The shares of the highest filled and the lowest empty state are means over any states that are degenerate with them. Those within 0.3 eV can differ, since a flatter band nearby can outweigh that state.", "The rest of the states lies in shells that aren't named, such as most elements' outer s, or in no orbital, as between the atoms. Most metals' empty p shells aren't projected on, so their neighbours' counts and shares take in part of that weight.", "The remaining notes are on the crystal's structure and ground state.", "r²SCAN+U can choose the wrong magnetic order, or give one to a crystal that really has none.", "A U can give moments to a compound with one d electron that really has none, as it does the metal SrVO₃, and VO₂, whose ions really pair.", "With a U, an order of the d orbitals can distort a crystal far more than it really does."], "caution": "The crystal's structure or ground state is in some doubt; see the notes after the results.", "structure": {"cell": {"a": 4.935, "b": 5.025, "c": 5.398, "alpha": 62.42, "beta": 64.27, "gamma": 61.15}, "sites": [["Mg", "2i", 0.1499, 0.1411, 0.0675], ["V", "2i", 0.3564, 0.3368, 0.4483], ["O", "2i", 0.0753, 0.4438, 0.2646], ["O", "2i", 0.2704, 0.9363, 0.7396], ["O", "2i", 0.4661, 0.7229, 0.2617]], "relaxed_in": "r²SCAN+U (U = 1 eV on V)", "starting_structure": "a calculated one from the Alexandria database"}, "values": {"filled_shells": {"V 3d": {"electrons_per_atom": 2.9, "centre_eV": -3.65, "lower_mark_eV": -6.0, "upper_mark_eV": -0.1}, "O 2p": {"electrons_per_atom": 5.1, "centre_eV": -3.85, "lower_mark_eV": -5.9, "upper_mark_eV": -2.2}}, "shares_within_0.3_eV_of_the_valence_band_top_percent": {"V 3d": 70, "O 2p": 27, "the rest": 3}, "shares_within_0.3_eV_of_the_conduction_band_bottom_percent": {"V 3d": 78, "O 2p": 19, "the rest": 3}, "shares_of_the_highest_filled_state_percent": {"V 3d": 71, "O 2p": 27, "the rest": 2}, "shares_of_the_lowest_empty_state_percent": {"V 3d": 77, "O 2p": 18, "the rest": 5}}, "ground_state": {"method": "r²SCAN+U", "program": "our DFT code", "energy_above_hull_meV_per_atom": 21, "magnetic_order": "antiferromagnetic"}, "notes_on_the_results": {"notes": ["The remaining notes are on the crystal's structure and ground state.", "The crystal's relaxation began in space group R-3 with 10 atoms in the primitive cell, and didn't keep that symmetry.", "The crystal lies 21 meV per atom above another structure of this formula, one from the Materials Project in space group Cmcm.", "Against the structure on which the magnetic orders were first compared, the lowest one's relaxation strains the crystal by up to 2.4% and shifts atoms by up to 0.08 Å.", "The electrons with a U may settle in several states, and this is the lowest that a search found in this cell."]}, "run_times": {"this_property": ["Our DFT code, r²SCAN+U single point with density of states (20 atoms, 108 k-points, 1,092-point k-mesh for the density of states, spin-polarised): 77 s on 16 vCPUs (Intel Xeon)."]}}